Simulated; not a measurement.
{"conductor": "Cu (fcc)", "space_group": "Fm-3m (225)", "shape": "a free-standing (110) film", "atoms_in_the_bare_cut's_repeat": "Cu9", "cover_on_the_upper_face": "N", "nominal_thickness_nm_at_r²SCAN's_lattice": 1.14, "series": ["The (110) films of Cu (fcc), with N on the upper face", "Covers on the 1.14 nm (110) film of Cu (fcc)"], "about": "The ballistic conductance counts the channels that are open along the current, with the atoms at rest. It's the most that this perfect periodic structure could pass, with ideal contacts, and isn't a resistivity: a real line conducts far less once it's longer than a mean free path, and roughness can scatter its surface's states most.", "method": "Plane-wave PAW DFT in VASP, in r²SCAN, PBEsol and RPBE, at 450 eV, with the datasets N and Cu, about 13 Å of vacuum and no dipole correction. The structure is r²SCAN's, and in PBEsol and RPBE it's scaled evenly to that method's own bulk volume, without being relaxed again. The self-consistent run, which gives the work function, has a Gaussian smearing of 0.06 eV, and k-points that span 96 Å or more. In its fixed potential we took the bands and their slopes at 126 k-points in r²SCAN. Our own script then continued each level linearly across its cell of that mesh, found the chemical potential at 300 K, and averaged the number of open channels over the electrons' energies. The bulk's values are calculated likewise, along the same direction. The nominal thickness is that of a layer that holds the conductor's atoms at the bulk's mean volume for an atom. The adsorption energy is over the bare film and half of a molecule of N2, at 0 K and with no zero-point energy, so a negative one binds. 1 fΩ m² is 10⁻¹⁵ Ω m², and one quantum is 77.5 µS.", "structure_found_by": "It's a flat cut through the crystal. It keeps r²SCAN's bulk lattice along its plane, in the shortest repeat. PBEsol relaxed all its atoms, both as cut and from a shaken start with no symmetry. The shaken one ended no lower, to within 5 meV, so r²SCAN then relaxed the other. Longer repeats and other packings weren't searched, so it needn't be the lowest form, and a real film might reconstruct or break up. One N atom in each 2 of those repeats was then set on the upper face at 6 places in turn, and the whole film was shaken and relaxed in PBEsol. Those ended up to 0.16 eV apart, and r²SCAN relaxed the lowest, in any symmetry that it nearly had and that cost it no energy. It did the same for the next that was over 0.02 eV higher, and this is the lower of the two. Other coverages, other orders and starts beneath the face weren't tried. The cover has one atom in every 2 repeats of the bare film, or 5.5 per nm². It's perfectly ordered, so it changes the bands but scatters nothing. Its atoms lie 4.4 Å apart, in rows that are 4.1 Å apart and run at 55° to [1-10] and 35° to [001]. r²SCAN's relaxation has 0.1 eV of smearing, and k-points that span 40 Å or more. With those it also tried a start with parallel moments and one with mixed signs. No moment of 0.1 μB stayed that lowers the cell by 3 meV, so the final runs start with no spin.", "tests": "Our sums gave free electrons' exact conductance within 1% in one, two and three dimensions, but they can miscount at a node or a small gap, usually upwards, unless the mesh there is very fine. Several metals' bulk conductances are within about 1% of those that a second code, our DFT code, gave by another method, and CoSi's and CuAl2's within 3%. A finer mesh moved most tested bulks' by at most about 1%. In seven films, of Cu, Ru, Mo, NiAl, MoP, CoSi and NbAs, a cutoff of 600 eV, 5 Å more vacuum, denser k-points or a finer mesh for the bands moved r²SCAN's conductance by at most 1.1%, its excess energy by 0.4% and its work function by 0.03 eV (0.7%). ", "lab_check": "The conductance hasn't been checked against measurements. The work functions missed our check, on 24 clean faces of ten elements, in films of 1.5 nm or more, against Derry, Kern and Worth's recommended values (as arXiv:1902.07811 quotes them). On average r²SCAN's were 0.28 eV (5.9%) off, PBEsol's 0.20 eV (4.2%) and RPBE's 0.41 eV (8.7%), mostly too low, where our mark was 5%. Their changes between faces were 38 to 43% off, against a mark of 35%, though about 89% had the right sign.", "results": {"r²SCAN": {"ballistic_conductance_along": {"[1-10]": {"in_quanta_of_2e2_over_h_per_nm_of_width": 9.34, "per_area_of_the_cross_section_per_fOhm_m2": 0.636, "the_bulk's_per_fOhm_m2": 1.17, "over_the_bulk's": 0.541, "over_the_bare_film's": 0.543, "quanta_with_the_chemical_potential_shifted_by_eV": {"-0.2": 7.99, "-0.1": 9.0, "+0.1": 8.62, "+0.2": 7.81}, "conductivity_over_the_bulk's_if_all_states_had_one_lifetime": 0.264}, "[001]": {"in_quanta_of_2e2_over_h_per_nm_of_width": 8.66, "per_area_of_the_cross_section_per_fOhm_m2": 0.59, "the_bulk's_per_fOhm_m2": 1.11, "over_the_bulk's": 0.533, "over_the_bare_film's": 0.612, "quanta_with_the_chemical_potential_shifted_by_eV": {"-0.2": 8.05, "-0.1": 8.86, "+0.1": 8.88, "+0.2": 9.23}, "conductivity_over_the_bulk's_if_all_states_had_one_lifetime": 0.313}}, "density_of_states_at_the_chemical_potential_per_eV_and_atom_of_the_conductor": 0.354, "the_bulk's_density_of_states": 0.282, "mean_of_the_two_faces'_work_functions_eV": 4.63, "adsorption_energy_eV_per_atom": 1.05}, "PBEsol": {"lengths_scaled_by": 0.9966, "ballistic_conductance_along": {"[1-10]": {"in_quanta_of_2e2_over_h_per_nm_of_width": 8.81, "per_area_of_the_cross_section_per_fOhm_m2": 0.602, "the_bulk's_per_fOhm_m2": 1.18, "over_the_bulk's": 0.509, "over_the_bare_film's": 0.51, "quanta_with_the_chemical_potential_shifted_by_eV": {"-0.2": 8.07, "-0.1": 8.94, "+0.1": 8.68, "+0.2": 8.01}, "conductivity_over_the_bulk's_if_all_states_had_one_lifetime": 0.252}, "[001]": {"in_quanta_of_2e2_over_h_per_nm_of_width": 8.67, "per_area_of_the_cross_section_per_fOhm_m2": 0.593, "the_bulk's_per_fOhm_m2": 1.12, "over_the_bulk's": 0.53, "over_the_bare_film's": 0.611, "quanta_with_the_chemical_potential_shifted_by_eV": {"-0.2": 8.0, "-0.1": 8.96, "+0.1": 8.96, "+0.2": 9.35}, "conductivity_over_the_bulk's_if_all_states_had_one_lifetime": 0.31}}, "density_of_states_at_the_chemical_potential_per_eV_and_atom_of_the_conductor": 0.378, "the_bulk's_density_of_states": 0.295, "mean_of_the_two_faces'_work_functions_eV": 4.73, "adsorption_energy_eV_per_atom": 0.91}, "RPBE": {"lengths_scaled_by": 1.0272, "ballistic_conductance_along": {"[1-10]": {"in_quanta_of_2e2_over_h_per_nm_of_width": 9.22, "per_area_of_the_cross_section_per_fOhm_m2": 0.611, "the_bulk's_per_fOhm_m2": 1.12, "over_the_bulk's": 0.547, "over_the_bare_film's": 0.535, "quanta_with_the_chemical_potential_shifted_by_eV": {"-0.2": 7.58, "-0.1": 9.02, "+0.1": 7.98, "+0.2": 7.38}, "conductivity_over_the_bulk's_if_all_states_had_one_lifetime": 0.275}, "[001]": {"in_quanta_of_2e2_over_h_per_nm_of_width": 8.37, "per_area_of_the_cross_section_per_fOhm_m2": 0.555, "the_bulk's_per_fOhm_m2": 1.05, "over_the_bulk's": 0.528, "over_the_bare_film's": 0.621, "quanta_with_the_chemical_potential_shifted_by_eV": {"-0.2": 7.47, "-0.1": 8.64, "+0.1": 8.49, "+0.2": 9.05}, "conductivity_over_the_bulk's_if_all_states_had_one_lifetime": 0.305}}, "density_of_states_at_the_chemical_potential_per_eV_and_atom_of_the_conductor": 0.404, "the_bulk's_density_of_states": 0.309, "mean_of_the_two_faces'_work_functions_eV": 4.47, "adsorption_energy_eV_per_atom": 1.51}}, "agreement_on_the_conductance_per_area": {"[1-10]": {"range_across_methods_as_percent_of_their_mean": 6, "it_is": "below the bulk's in every method"}, "[001]": {"range_across_methods_as_percent_of_their_mean": 7, "it_is": "below the bulk's in every method"}}, "inside_the_film": {"about": "In r²SCAN. The shares of the conductance along [1-10] weigh each state by its projections on the atoms' spheres, which favour d orbitals.", "layers": 9, "spacings_of_the_top_layers_in_the_bulk_and_here_A": [[1.264, 1.241], [1.264, 1.331], [1.264, 1.249]], "the_cover": {"atoms_per_nm2": 5.5, "height_over_the_conductor's_highest_atom_A": 0.23, "bonds_within_1.25_times_its_shortest_A": {"Cu": [1.85, 1.85, 1.95, 1.95]}, "percent_of_the_conductance": 6.1}, "percent_of_the_conductance_by_layer_from_the_top": [["Cu2", 10.6], ["Cu2", 11.4], ["Cu2", 9.2], ["Cu2", 11.5], ["Cu2", 10.6], ["Cu2", 9.7], ["Cu2", 10.8], ["Cu2", 9.9], ["Cu2", 10.1]]}, "structure_in_r²SCAN": {"repeat_A": [[2.5284, 3.5756, 0.0], [-2.5284, 3.5756, 0.0]], "currents'_directions": {"[1-10]": [1.0, 0.0, 0.0], "[001]": [0.0, 1.0, 0.0]}, "atoms_A": [["Cu", -0.007, 0.01, 7.575], ["Cu", 1.261, 1.797, 8.72], ["Cu", -0.007, 0.019, 10.041], ["Cu", 1.269, 1.797, 11.291], ["Cu", -0.007, 0.018, 12.574], ["Cu", 1.257, 1.797, 13.842], ["Cu", -0.007, -0.015, 15.091], ["Cu", 1.281, 1.797, 16.421], ["Cu", -0.007, -0.04, 17.662], ["Cu", -0.007, 3.584, 7.575], ["Cu", 1.253, 5.373, 8.72], ["Cu", -0.007, 3.575, 10.041], ["Cu", 1.245, 5.373, 11.291], ["Cu", -0.007, 3.576, 12.574], ["Cu", 1.257, 5.373, 13.842], ["Cu", -0.007, 3.609, 15.091], ["Cu", 1.234, 5.373, 16.421], ["Cu", -0.007, 3.634, 17.662], ["N", -0.007, 1.797, 17.889]]}, "notes_on_the_results": {"doubts": ["In r²SCAN the cover is unstable to its molecules at this coverage."]}, "run_times": ["r²SCAN relaxation of a bulk crystal, in VASP (1 atoms): 18 s on 16 vCPUs (AMD EPYC).", "r²SCAN bands of a bulk crystal, in VASP (1 atoms): 175 s on 16 vCPUs (AMD EPYC).", "PBEsol relaxation of a bulk crystal, in VASP, 2 runs (1 atoms): 5 to 10 s each on 16 vCPUs (AMD EPYC).", "PBEsol bands of a bulk crystal, in VASP (1 atoms): 83 s on 16 vCPUs (AMD EPYC).", "RPBE relaxation of a bulk crystal, in VASP, 2 runs (1 atoms): 6 to 14 s each on 16 vCPUs (AMD EPYC).", "RPBE bands of a bulk crystal, in VASP (1 atoms): 78 s on 16 vCPUs (AMD EPYC).", "PBEsol relaxation of a film, in VASP, 10 runs (9 to 19 atoms): 172 to 3,409 s each on 16 vCPUs (AMD EPYC, Intel Xeon).", "r²SCAN relaxation of a film, in VASP, 3 runs (9 to 19 atoms): 713 to 1,836 s each on 16 vCPUs (AMD EPYC, Intel Xeon).", "r²SCAN single point of a film, in VASP, 7 runs (9 to 19 atoms): 549 to 2,294 s each on 16 vCPUs (AMD EPYC).", "r²SCAN bands of a film, in VASP, 2 runs (9 to 19 atoms): 3,380 to 4,148 s each on 16 vCPUs (AMD EPYC).", "r²SCAN single point of a bulk crystal, in VASP (1 atoms): 209 s on 16 vCPUs (AMD EPYC).", "PBEsol bands of a film, in VASP, 2 runs (9 to 19 atoms): 1,898 to 2,882 s each on 16 vCPUs (AMD EPYC, Intel Xeon).", "PBEsol single point of a bulk crystal, in VASP (1 atoms): 167 s on 16 vCPUs (AMD EPYC).", "RPBE bands of a film, in VASP, 2 runs (9 to 19 atoms): 1,063 to 2,981 s each on 16 vCPUs (AMD EPYC).", "RPBE single point of a bulk crystal, in VASP (1 atoms): 144 s on 16 vCPUs (AMD EPYC).", "PBEsol relaxation of a film, in VASP, which ended unfinished (19 atoms): 5,279 s on 16 vCPUs (AMD EPYC).", "r²SCAN relaxation of a molecule, in VASP, 2 runs (2 atoms): 21 to 35 s each on 16 vCPUs (AMD EPYC).", "r²SCAN single point of a molecule, in VASP (2 atoms): 20 s on 16 vCPUs (AMD EPYC).", "PBEsol single point of a film, in VASP (9 atoms): 375 s on 16 vCPUs (AMD EPYC).", "PBEsol relaxation of a molecule, in VASP, 2 runs (2 atoms): 8 to 25 s each on 16 vCPUs (AMD EPYC, Intel Xeon).", "PBEsol single point of a molecule, in VASP (2 atoms): 11 s on 16 vCPUs (AMD EPYC).", "RPBE single point of a film, in VASP (9 atoms): 619 s on 16 vCPUs (AMD EPYC).", "RPBE relaxation of a molecule, in VASP, 2 runs (2 atoms): 7 to 18 s each on 16 vCPUs (AMD EPYC, Intel Xeon).", "RPBE single point of a molecule, in VASP (2 atoms): 19 s on 16 vCPUs (AMD EPYC)."]}